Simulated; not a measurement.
{"material": "amorphous Si₅₃H₃₇O₁₀ at 1.941 g/cm³", "family": "covalent amorphous films", "design": {"base": "Si", "second": "O", "second_percent": 10, "third": "H", "third_percent": 37, "fourth": null, "fourth_percent": 0, "packing": 90}, "nominal_atomic_percent": {"H": 37.0, "O": 10.0, "Si": 53.0}, "method": "One cell of this glass, which learned potentials quenched from the melt and DFT then relaxed. One cell's values scatter about the glass's. Springs hindered gas molecules from forming while it was hot, and O from bonding to C or H. The density is an input. So fast a quench leaves far more dangling bonds than a real film has, and the composition may really crystallise or unmix. VASP then calculated the cells in r²SCAN+rVV10 at one k-point, without spin. A cell counts as relaxed if no force is over 0.15 eV/Å. A learned potential proposes how the ions follow a strain or a field, and directions in which it slides are pinned. That can leave one cell's modulus a fifth too high. The moduli are Voigt's averages, an upper bound. Neighbours are counted within 0.4 Å of the sum of their covalent radii but not across four-membered rings, and their means are over the atoms other than hydrogen. The mean bond length averages each kind of bond's median, and leaves out bonds to hydrogen. The formation energy is from the elements' crystals and molecules, whose runs had their own cutoff and k-meshes, with no correction. The electrons' responses are plain r²SCAN's. The spectrum is of independent electrons on a finer mesh, with the empty bands raised by HSE06's shift. The index is at 633 nm, from ε∞ in a finite field, with that spectrum's dispersion. A defect's absorption can pull a cell's index below √ε∞.", "check_against_measurements": {"summary": "Against measurements on deposited films, at their measured densities, this method's mean error, and its root-mean-square error in a change, were: Young's modulus 15% high and 31% (9 cases, and 4 with no value); index 31% high and 76% (10 cases, and 7 with no value); dielectric constant κ 4% low and 23% (13 cases, and 1 with no value). Over amorphous materials of all sorts, they were 1% high and 2% for 50 bond lengths, and 1% high and 13% for 53 coordination numbers. The index did no better than predicting no change. No formation energy or thermal conductivity was compared.", "properties": {"Young's modulus": {"bar": "missed, with an error in a change of 31%, against a bar of 22% and 143% for predicting no change", "least_change_taken_as_resolved": "37%"}, "dielectric constant κ": {"bar": "missed, with an error in a change of 23%, against a bar of 15% and 40% for predicting no change", "least_change_taken_as_resolved": "27%"}, "mean bond length": {"bar": "missed, with an error in a change of 2.7% among films, against a bar of 2% and 22% for predicting no change", "least_change_taken_as_resolved": "4%"}, "mean coordination number": {"bar": "missed, with an error in a change of 13% (15% among films), against a bar of 10% and 69% for predicting no change", "least_change_taken_as_resolved": "17%"}}, "failed": {"refractive index": "an error in a change of 76%, against a bar of 3.5% and 18% for predicting no change"}}, "atoms_in_the_cell": {"H": 50, "O": 14, "Si": 72}, "density_g_per_cm3": 1.941, "youngs_modulus_gpa": 61.35, "mean_coordination": 3.674, "mean_bond_length_angstrom": 2.19, "formation_energy_ev_per_atom": -0.305, "pressure_gpa": 1.984, "static_dielectric_constant": 8.035, "refractive_index": 2.828, "bulk_modulus_gpa": 42.602, "shear_modulus_gpa": 24.345, "electronic_dielectric_constant": 6.536, "hse06_gap_between_levels_at_gamma_ev": 2.084, "failures": [], "structure_from_the_learned_potential": {"cubic_cell_side_angstrom": 12.525, "positions_angstrom": {"H": [[11.635, 9.71, 3.901], [2.913, 9.542, 6.767], [1.574, 5.333, 12.457], [9.061, 11.762, 0.753], [11.695, 7.818, 9.545], [1.352, 9.597, 10.6], [1.782, 10.514, 8.443], [11.161, 8.716, 12.284], [10.944, 7.705, 4.536], [4.897, 7.479, 12.332], [7.45, 6.954, 5.392], [0.252, 0.135, 8.71], [1.381, 1.289, 6.804], [0.291, 2.732, 11.89], [4.567, 9.658, 0.667], [8.741, 5.324, 11.304], [7.66, 5.405, 7.224], [0.573, 6.447, 3.628], [8.373, 1.088, 11.975], [8.922, 8.166, 10.981], [1.865, 11.867, 10.253], [7.376, 8.11, 1.735], [10.909, 1.794, 10.586], [12.156, 12.122, 10.984], [6.582, 4.086, 0.093], [11.567, 4.235, 4.92], [11.931, 2.196, 7.718], [2.321, 4.95, 3.525], [3.53, 5.712, 1.085], [4.127, 11.283, 11.577], [3.189, 0.589, 9.164], [9.927, 9.976, 9.827], [1.966, 7.064, 5.467], [9.072, 8.289, 5.256], [11.96, 10.46, 2.014], [5.544, 7.027, 1.423], [6.849, 6.674, 10.863], [4.812, 3.923, 1.592], [10.863, 0.948, 0.389], [10.664, 12.227, 9.336], [2.612, 3.84, 1.426], [7.542, 10.857, 7.935], [0.973, 6.723, 10.638], [9.79, 1.802, 8.465], [8.783, 2.982, 10.666], [3.046, 2.043, 7.076], [7.073, 10.603, 5.153], [1.369, 10.724, 12.093], [10.121, 0.791, 2.674], [8.104, 2.59, 1.898]], "O": [[9.385, 9.174, 2.911], [11.479, 7.859, 2.15], [9.074, 4.176, 4.196], [9.565, 4.551, 1.569], [12.249, 4.731, 7.429], [7.236, 5.183, 2.519], [9.997, 5.993, 7.798], [0.875, 7.721, 0.416], [9.327, 6.586, 3.141], [11.185, 6.225, 0.173], [12.155, 4.227, 1.645], [10.78, 3.84, 11.917], [10.616, 3.933, 9.261], [9.898, 3.579, 6.679]], "Si": [[2.325, 2.471, 1.93], [1.711, 6.711, 11.925], [7.857, 9.397, 2.304], [8.856, 3.151, 5.469], [5.647, 2.939, 3.999], [8.797, 5.095, 2.882], [0.968, 5.582, 8.141], [11.681, 9.475, 6.903], [6.13, 0.193, 1.477], [4.876, 6.219, 7.009], [4.371, 9.717, 6.477], [11.322, 0.944, 1.801], [5.922, 1.572, 10.144], [4.56, 0.093, 8.879], [0.054, 2.792, 2.403], [4.775, 11.611, 3.035], [11.783, 7.677, 0.586], [6.71, 0.645, 6.197], [7.259, 1.721, 2.754], [3.232, 8.223, 2.98], [5.47, 4.104, 7.705], [1.383, 2.197, 11.048], [3.272, 0.018, 4.697], [2.738, 1.102, 0.115], [10.68, 4.522, 7.757], [4.68, 12.059, 6.557], [7.19, 10.82, 11.055], [9.63, 11.528, 5.496], [12.481, 1.55, 6.508], [6.384, 10.165, 3.903], [3.586, 10.141, 1.681], [6.621, 2.942, 6.121], [1.852, 9.265, 9.239], [0.045, 3.169, 4.723], [7.679, 5.569, 10.306], [0.223, 9.415, 4.833], [0.163, 7.878, 8.436], [3.312, 3.311, 7.798], [5.004, 1.378, 12.304], [7.715, 11.12, 0.762], [4.149, 4.769, 10.872], [7.887, 0.503, 10.696], [3.931, 7.067, 11.304], [4.08, 8.752, 9.731], [7.858, 8.509, 7.996], [10.293, 7.869, 3.246], [1.948, 11.48, 0.698], [8.403, 6.274, 8.176], [5.456, 8.29, 7.953], [2.729, 5.293, 6.645], [1.056, 11.563, 4.452], [5.158, 3.649, 0.177], [8.44, 0.864, 4.587], [6.023, 6.659, 5.086], [11.865, 11.858, 6.096], [2.196, 4.092, 4.745], [0.232, 11.695, 2.241], [4.923, 10.814, 10.411], [10.242, 3.106, 10.597], [8.298, 12.026, 7.389], [1.379, 7.554, 4.179], [8.624, 9.294, 10.059], [6.087, 3.921, 9.858], [10.93, 4.721, 0.72], [0.679, 0.193, 10.121], [3.425, 2.248, 3.99], [4.354, 6.43, 2.079], [2.2, 3.984, 9.723], [4.889, 8.587, 4.542], [9.362, 9.289, 6.305], [5.804, 5.151, 3.365], [9.456, 0.492, 9.046]]}}, "structure_relaxed_by_dft": {"cubic_cell_side_angstrom": 12.525, "positions_angstrom": {"H": [[11.622, 9.75, 3.927], [2.915, 9.571, 6.776], [1.607, 5.308, 12.449], [9.025, 11.756, 0.796], [11.728, 7.829, 9.603], [1.385, 9.584, 10.62], [1.827, 10.525, 8.442], [11.202, 8.695, 12.24], [10.95, 7.739, 4.53], [4.898, 7.469, 12.378], [7.46, 7.021, 5.388], [0.252, 0.117, 8.688], [1.422, 1.265, 6.826], [0.297, 2.73, 11.909], [4.594, 9.657, 0.705], [8.744, 5.386, 11.336], [7.632, 5.432, 7.225], [0.523, 6.478, 3.666], [8.361, 1.123, 12.01], [8.92, 8.19, 10.999], [1.851, 11.851, 10.254], [7.319, 8.093, 1.762], [10.924, 1.796, 10.573], [12.12, 12.123, 10.967], [6.586, 4.042, 0.037], [11.547, 4.179, 4.876], [12.006, 2.221, 7.778], [2.19, 4.946, 3.457], [3.505, 5.661, 1.113], [4.144, 11.293, 11.609], [3.184, 0.611, 9.193], [9.95, 10.007, 9.829], [1.956, 7.11, 5.496], [9.085, 8.192, 5.3], [11.928, 10.473, 2.035], [5.513, 6.997, 1.457], [6.84, 6.723, 10.817], [4.859, 3.899, 1.614], [10.929, 0.944, 0.32], [10.673, 12.26, 9.248], [2.633, 3.805, 1.343], [7.487, 10.874, 8.029], [1.0, 6.721, 10.648], [9.75, 1.842, 8.448], [8.805, 3.019, 10.682], [3.136, 2.013, 7.07], [7.041, 10.589, 5.157], [1.316, 10.672, 12.099], [10.087, 0.817, 2.582], [8.095, 2.575, 1.867]], "O": [[9.332, 9.142, 2.934], [11.485, 7.95, 2.145], [9.059, 4.154, 4.196], [9.59, 4.475, 1.567], [12.253, 4.743, 7.387], [7.254, 5.17, 2.495], [9.993, 5.982, 7.77], [0.905, 7.699, 0.441], [9.399, 6.532, 3.107], [11.194, 6.224, 0.242], [12.179, 4.206, 1.67], [10.837, 3.856, 11.899], [10.638, 3.933, 9.24], [9.902, 3.563, 6.661]], "Si": [[2.345, 2.449, 1.89], [1.732, 6.7, 11.941], [7.818, 9.381, 2.312], [8.835, 3.131, 5.467], [5.664, 2.938, 4.011], [8.818, 5.057, 2.861], [0.971, 5.591, 8.099], [11.675, 9.456, 6.911], [6.093, 0.2, 1.47], [4.884, 6.229, 6.986], [4.371, 9.729, 6.467], [11.322, 0.948, 1.756], [5.952, 1.575, 10.126], [4.548, 0.097, 8.89], [0.077, 2.765, 2.404], [4.723, 11.638, 3.038], [11.806, 7.686, 0.594], [6.679, 0.668, 6.205], [7.26, 1.713, 2.742], [3.212, 8.198, 2.975], [5.486, 4.141, 7.731], [1.363, 2.186, 11.038], [3.234, 0.063, 4.698], [2.733, 1.059, 0.081], [10.686, 4.514, 7.735], [4.646, 12.079, 6.549], [7.197, 10.844, 11.048], [9.568, 11.506, 5.543], [12.511, 1.534, 6.565], [6.34, 10.191, 3.901], [3.571, 10.13, 1.689], [6.602, 2.962, 6.15], [1.878, 9.277, 9.245], [0.049, 3.118, 4.744], [7.692, 5.602, 10.314], [0.233, 9.457, 4.832], [0.166, 7.893, 8.46], [3.344, 3.3, 7.771], [4.997, 1.374, 12.275], [7.679, 11.106, 0.767], [4.165, 4.776, 10.874], [7.918, 0.52, 10.717], [3.952, 7.077, 11.324], [4.103, 8.747, 9.732], [7.878, 8.524, 8.001], [10.294, 7.863, 3.237], [1.928, 11.44, 0.681], [8.411, 6.278, 8.172], [5.476, 8.301, 7.936], [2.756, 5.26, 6.609], [1.032, 11.61, 4.458], [5.152, 3.643, 0.184], [8.403, 0.849, 4.592], [6.043, 6.684, 5.067], [11.815, 11.858, 6.141], [2.17, 4.112, 4.701], [0.222, 11.698, 2.241], [4.922, 10.824, 10.428], [10.268, 3.114, 10.591], [8.227, 12.024, 7.421], [1.362, 7.573, 4.2], [8.647, 9.318, 10.063], [6.12, 3.932, 9.87], [10.956, 4.701, 0.728], [0.663, 0.18, 10.109], [3.431, 2.282, 3.964], [4.326, 6.377, 2.111], [2.226, 3.952, 9.703], [4.868, 8.587, 4.529], [9.363, 9.263, 6.281], [5.835, 5.145, 3.366], [9.446, 0.519, 9.025]]}}, "run_times": ["melt and quenches on learned NEPs in LAMMPS, and an anneal on PET-MAD-S 1.6, 6 runs (134 to 136 atoms): 7,243 to 13,864 s each on 4 vCPUs (AMD EPYC).", "r²SCAN+rVV10 relaxation in VASP, 6 runs (134 to 136 atoms): 436 to 3,044 s each on 16 vCPUs (AMD EPYC, Intel Xeon).", "r²SCAN response to a field in VASP, with no result: 148 s on 16 vCPUs (AMD EPYC).", "r²SCAN+rVV10 elastic constants in VASP, 6 runs (134 to 136 atoms): 1,384 to 2,061 s each on 16 vCPUs (AMD EPYC, Intel Xeon).", "HSE06 levels in VASP, 4 runs (134 to 136 atoms): 183 to 653 s each on 16 vCPUs (AMD EPYC).", "r²SCAN optical spectrum in VASP, 4 runs (134 to 136 atoms): 710 to 1,501 s each on 16 vCPUs (AMD EPYC).", "r²SCAN response to a field in VASP, 3 runs (134 to 136 atoms): 1,586 to 4,143 s each on 16 vCPUs (AMD EPYC).", "r²SCAN+rVV10 force constants in VASP, 3 runs (134 to 136 atoms): 741 to 1,419 s each on 16 vCPUs (AMD EPYC)."]}